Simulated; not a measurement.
{"formula": "NaFe(SO4)F", "space_group": "C2/c", "property": "infrared spectrum", "method": {"name": "r²SCAN+U (U = 2.5 eV on Fe), from the harmonic vibrations at Γ and the Born charges, with those charges from Berry phases, and with the electronic permittivity in HSE06", "program": "dft", "known_error": "In our tests of r²SCAN on 200 measured infrared and Raman lines of 41 crystals, half of the frequencies were within 1.6% and nine in ten within 7%, soft ones worst, but no intensity was compared with a measurement; none of those tests was on a magnet."}, "notes": ["In our tests HSE06's electronic permittivity was 5% below the measured one in MnO, and 7 to 25% below PBEsol+U's in four oxides.", "By symmetry, the optical modes are 9Ag + 12Bg, seen in Raman spectra alone; and 11Au + 13Bu, seen in infrared spectra alone.", "Only a few kinds of bond are examined in naming a mode's motion, so it may also stretch others.", "The lines are at their harmonic, transverse frequencies, and a negative one is imaginary. Stability away from Γ wasn't calculated. Intensities are areas, averaged over directions and for a mole of the formula as it's written. A relative one has the largest as 100, and is null where symmetry forbids the line. Brackets give the direction of the field that is absorbed. Only the main shares of the kinetic energy are given.", "The remaining notes are on the crystal's structure and ground state.", "In our tests on oxides, the gap in r²SCAN with a U missed measured ones by 0.5 eV on average, and was about as often too wide as too narrow.", "r²SCAN+U can choose the wrong magnetic order, or give one to a crystal that really has none."], "caution": "Some of these results are doubtful; see the notes after them.", "structure": {"cell": {"a": 6.648, "b": 8.714, "c": 7.199, "beta": 113.34}, "sites": [["Na", "4e", 0, 0.3389, 0.25], ["Fe", "4a", 0, 0, 0], ["S", "4e", 0, 0.6814, 0.25], ["O", "8f", 0.1107, 0.2208, 0.6495], ["O", "8f", 0.1615, 0.419, 0.9031], ["F", "4e", 0, 0.0881, 0.25]], "relaxed_in": "r²SCAN+U (U = 2.5 eV on Fe)", "starting_structure": "a calculated one from the Materials Project"}, "values": {"infrared_active_lines": 24, "strongest_line_cm-1": 1091, "its_intensity_km_per_mol": 981, "total_intensity_km_per_mol": 3895, "highest_polar_longitudinal_frequency_cm-1": 1193, "lines": [{"frequency_cm-1": -26, "symmetry": "Bg", "relative_intensity": null, "raman_active": true, "kinetic_energy": "Na 77%, O 16%"}, {"frequency_cm-1": -24, "symmetry": "Bu (⊥ b)", "relative_intensity": 7, "raman_active": false, "kinetic_energy": "Na 85%"}, {"frequency_cm-1": 102, "symmetry": "Bg", "relative_intensity": null, "raman_active": true, "kinetic_energy": "F 36%, O 29%, Na 20%"}, {"frequency_cm-1": 106, "symmetry": "Au (∥ b)", "relative_intensity": 0, "raman_active": false, "kinetic_energy": "O 54%, Fe 39%"}, {"frequency_cm-1": 114, "symmetry": "Bg", "relative_intensity": null, "raman_active": true, "kinetic_energy": "O 87%", "motion": "turns SO₄ groups"}, {"frequency_cm-1": 122, "symmetry": "Bu (⊥ b)", "relative_intensity": 1, "raman_active": false, "kinetic_energy": "O 40%, Fe 38%, Na 17%"}, {"frequency_cm-1": 124, "symmetry": "Ag", "relative_intensity": null, "raman_active": true, "kinetic_energy": "O 62%, S 22%", "motion": "shifts SO₄ groups"}, {"frequency_cm-1": 136, "symmetry": "Bu (⊥ b)", "relative_intensity": 5, "raman_active": false, "kinetic_energy": "Fe 37%, O 32%, F 21%"}, {"frequency_cm-1": 154, "symmetry": "Bg", "relative_intensity": null, "raman_active": true, "kinetic_energy": "Na 66%, O 28%"}, {"frequency_cm-1": 163, "symmetry": "Bu (⊥ b)", "relative_intensity": 9, "raman_active": false, "kinetic_energy": "Na 46%, F 29%, Fe 18%"}, {"frequency_cm-1": 174, "symmetry": "Bu (⊥ b)", "relative_intensity": 1, "raman_active": false, "kinetic_energy": "O 64%, Fe 29%", "motion": "turns SO₄ groups"}, {"frequency_cm-1": 188, "symmetry": "Au (∥ b)", "relative_intensity": 7, "raman_active": false, "kinetic_energy": "Fe 62%, O 25%"}, {"frequency_cm-1": 190, "symmetry": "Bg", "relative_intensity": null, "raman_active": true, "kinetic_energy": "F 55%, O 25%"}, {"frequency_cm-1": 193, "symmetry": "Bu (⊥ b)", "relative_intensity": 7, "raman_active": false, "kinetic_energy": "Fe 44%, F 35%, Na 18%"}, {"frequency_cm-1": 204, "symmetry": "Bg", "relative_intensity": null, "raman_active": true, "kinetic_energy": "O 50%, S 23%, Na 22%", "motion": "shifts SO₄ groups"}, {"frequency_cm-1": 205, "symmetry": "Au (∥ b)", "relative_intensity": 2, "raman_active": false, "kinetic_energy": "Fe 46%, F 21%, O 16%"}, {"frequency_cm-1": 220, "symmetry": "Ag", "relative_intensity": null, "raman_active": true, "kinetic_energy": "O 66%, Na 20%", "motion": "turns SO₄ groups"}, {"frequency_cm-1": 223, "symmetry": "Bu (⊥ b)", "relative_intensity": 11, "raman_active": false, "kinetic_energy": "Fe 36%, O 32%, S 16%"}, {"frequency_cm-1": 226, "symmetry": "Bg", "relative_intensity": null, "raman_active": true, "kinetic_energy": "O 96%", "motion": "turns SO₄ groups"}, {"frequency_cm-1": 238, "symmetry": "Au (∥ b)", "relative_intensity": 10, "raman_active": false, "kinetic_energy": "Fe 47%, O 44%"}, {"frequency_cm-1": 244, "symmetry": "Ag", "relative_intensity": null, "raman_active": true, "kinetic_energy": "Na 43%, O 39%"}, {"frequency_cm-1": 249, "symmetry": "Bu (⊥ b)", "relative_intensity": 2, "raman_active": false, "kinetic_energy": "O 85%", "motion": "turns SO₄ groups"}, {"frequency_cm-1": 291, "symmetry": "Au (∥ b)", "relative_intensity": 8, "raman_active": false, "kinetic_energy": "Na 63%, Fe 22%"}, {"frequency_cm-1": 336, "symmetry": "Ag", "relative_intensity": null, "raman_active": true, "kinetic_energy": "F 72%, Na 24%"}, {"frequency_cm-1": 404, "symmetry": "Au (∥ b)", "relative_intensity": 7, "raman_active": false, "kinetic_energy": "Fe 48%, F 42%", "motion": "stretches Fe–F"}, {"frequency_cm-1": 431, "symmetry": "Ag", "relative_intensity": null, "raman_active": true, "kinetic_energy": "O 99%", "motion": "bends SO₄ groups"}, {"frequency_cm-1": 447, "symmetry": "Au (∥ b)", "relative_intensity": 0, "raman_active": false, "kinetic_energy": "O 96%", "motion": "bends SO₄ groups"}, {"frequency_cm-1": 472, "symmetry": "Ag", "relative_intensity": null, "raman_active": true, "kinetic_energy": "O 98%", "motion": "bends SO₄ groups"}, {"frequency_cm-1": 475, "symmetry": "Bg", "relative_intensity": null, "raman_active": true, "kinetic_energy": "F 95%", "motion": "stretches Fe–F"}, {"frequency_cm-1": 486, "symmetry": "Au (∥ b)", "relative_intensity": 0, "raman_active": false, "kinetic_energy": "O 93%", "motion": "bends SO₄ groups"}, {"frequency_cm-1": 516, "symmetry": "Bu (⊥ b)", "relative_intensity": 26, "raman_active": false, "kinetic_energy": "F 77%, Fe 23%", "motion": "stretches Fe–F"}, {"frequency_cm-1": 593, "symmetry": "Bu (⊥ b)", "relative_intensity": 8, "raman_active": false, "kinetic_energy": "O 74%, S 25%", "motion": "bends SO₄ groups"}, {"frequency_cm-1": 612, "symmetry": "Au (∥ b)", "relative_intensity": 5, "raman_active": false, "kinetic_energy": "O 75%, S 24%", "motion": "bends SO₄ groups"}, {"frequency_cm-1": 614, "symmetry": "Bg", "relative_intensity": null, "raman_active": true, "kinetic_energy": "O 81%, S 19%", "motion": "bends SO₄ groups"}, {"frequency_cm-1": 614, "symmetry": "Ag", "relative_intensity": null, "raman_active": true, "kinetic_energy": "O 77%, S 23%", "motion": "bends SO₄ groups"}, {"frequency_cm-1": 620, "symmetry": "Bg", "relative_intensity": null, "raman_active": true, "kinetic_energy": "O 78%, S 21%", "motion": "bends SO₄ groups"}, {"frequency_cm-1": 622, "symmetry": "Bu (⊥ b)", "relative_intensity": 4, "raman_active": false, "kinetic_energy": "O 78%, S 20%", "motion": "bends SO₄ groups"}, {"frequency_cm-1": 981, "symmetry": "Au (∥ b)", "relative_intensity": 3, "raman_active": false, "kinetic_energy": "O 99%", "motion": "stretches S–O symmetrically"}, {"frequency_cm-1": 983, "symmetry": "Ag", "relative_intensity": null, "raman_active": true, "kinetic_energy": "O 99%", "motion": "stretches S–O symmetrically"}, {"frequency_cm-1": 1079, "symmetry": "Bu (⊥ b)", "relative_intensity": 75, "raman_active": false, "kinetic_energy": "O 54%, S 46%", "motion": "stretches S–O antisymmetrically"}, {"frequency_cm-1": 1081, "symmetry": "Bg", "relative_intensity": null, "raman_active": true, "kinetic_energy": "O 54%, S 45%", "motion": "stretches S–O antisymmetrically"}, {"frequency_cm-1": 1085, "symmetry": "Ag", "relative_intensity": null, "raman_active": true, "kinetic_energy": "O 55%, S 45%", "motion": "stretches S–O antisymmetrically"}, {"frequency_cm-1": 1091, "symmetry": "Bu (⊥ b)", "relative_intensity": 100, "raman_active": false, "kinetic_energy": "O 57%, S 43%", "motion": "stretches S–O antisymmetrically"}, {"frequency_cm-1": 1100, "symmetry": "Au (∥ b)", "relative_intensity": 95, "raman_active": false, "kinetic_energy": "O 55%, S 45%", "motion": "stretches S–O antisymmetrically"}, {"frequency_cm-1": 1146, "symmetry": "Bg", "relative_intensity": null, "raman_active": true, "kinetic_energy": "O 55%, S 44%", "motion": "stretches S–O antisymmetrically"}]}, "ground_state": {"method": "r²SCAN+U", "program": "dft", "energy_above_hull_meV_per_atom": 0, "magnetic_order": "antiferromagnetic"}, "notes_on_the_results": {"notes": ["The second strongest line, at 1100 cm⁻¹, is 95% as strong as the strongest, so a small error could make them change places.", "The Born charges, as means over directions and each element's atoms, are 1.15 for Na, 2.38 for Fe, 3.59 for S, −1.49 for O and −1.15 for F. A line's dipole needn't follow from the mean Born charges, since their principal values run from −2.58 to −0.93 for O and from −1.76 to −0.76 for F.", "The lowest vibration at Γ, at 26i cm⁻¹, is too near zero to tell whether the crystal would distort."]}, "run_times": {"this_property": ["r²SCAN+U finite-difference Γ-point phonons with their ground state (32 atoms, 24 k-points, spin-polarised): 8.5 min on 16 vCPUs (AMD EPYC).", "r²SCAN+U single point with Berry-phase polarisation, 25 runs (32 atoms, 48 k-points, spin-polarised): 12 to 53 s each on 16 vCPUs (AMD EPYC), summing to 16 min.", "HSE06 single point (32 atoms, 8 k-points, spin-polarised): 5.0 min on 16 vCPUs (AMD EPYC).", "HSE06 DFPT permittivity and Born charges with their ground state (32 atoms, 8 k-points, further k-points of its own for the field's response, spin-polarised): 4.2 min on 32 vCPUs (AMD EPYC).", "Together these used 10 vCPU-hours."]}}